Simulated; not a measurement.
{"formula": "K4AuBr2Cl", "space_group": "P2/m", "property": "spin–orbit splittings at the band edges", "method": {"name": "r²SCAN with spin–orbit coupling", "program": "dft", "known_error": "In our tests on 11 semiconductors with no atom heavier than tellurium, r²SCAN's split-off energies were typically 5% under the measured ones (in Carrier and Wei, arXiv:cond-mat/0403409), while its gaps are usually too narrow, and its spin splittings have had only one test against measurement (Sakano et al., arXiv:1205.3005)."}, "notes": ["The bands, and so the gap, were made self-consistent with spin–orbit coupling, with no atom moved.", "The crystal has an inversion, which with time reversal keeps every level twofold, so no band's spins are split.", "Coordinates of k are in the reciprocal axes of the conventional cell.", "The remaining notes are on the crystal's structure and ground state.", "In our tests on compounds of Rh, Ir, Pd, Pt or Au with oxygen or a halogen, the gap in r²SCAN+rVV10 was typically 30 to 50% narrower than HSE06's, which may itself be too wide.", "With spin–orbit coupling a gap in r²SCAN+rVV10 is usually too narrow, so it needn't be nearer the real one than the gap without."], "values": {"r²SCAN_gap_without_the_coupling_eV": 3.62, "r²SCAN_gap_with_the_coupling_eV": 3.5, "valence_top_at": "zone-boundary point k = (0, 0.5, 0)", "conduction_bottom_at": "zone-boundary point k = (0, 0.5, 0)", "valence_spin_splitting_meV": 0, "valence_spin_splitting_coefficient_α_eV_Å": 0, "conduction_spin_splitting_meV": 0, "conduction_spin_splitting_coefficient_α_eV_Å": 0}, "structure": {"cell": {"a": 7.923, "b": 4.563, "c": 7.964, "beta": 109.3}, "sites": [["K", "2m", 0.2427, 0, 0.7407], ["K", "2n", 0.2482, 0.5, 0.257], ["Au", "1a", 0, 0, 0], ["Br", "1e", 0.5, 0.5, 0], ["Br", "1g", 0.5, 0, 0.5], ["Cl", "1f", 0, 0.5, 0.5]], "relaxed_in": "r²SCAN+rVV10", "starting_structure": "a calculated one from the Alexandria database"}, "ground_state": {"method": "r²SCAN+rVV10", "program": "dft", "energy_above_hull_meV_per_atom": 43, "magnetic_order": "none"}, "notes_on_the_results": {"notes": ["Without the coupling, neither edge is a threefold level that lies clear of the other bands, so no split-off energy is given."]}, "run_times": {"this_property": ["r²SCAN single point, 2 runs (8 atoms): 6 s (32 k-points) and 14 s (128 k-points) on 4 vCPUs (Intel Xeon).", "r²SCAN single point with band energies, 2 runs (8 atoms, 32 k-points): 8 s (bands at 24 k-points) and 12 s (bands at 94 k-points) on 4 vCPUs (Intel Xeon).", "r²SCAN+SOC single point with band energies (8 atoms, 32 k-points, with a search for the band edges over many further k-points): 10 s on 16 vCPUs (Intel Xeon).", "Together these used 5.3 vCPU-minutes."]}}